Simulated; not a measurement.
{"formula": "VFe2Ir", "space_group": "P4/mmm", "property": "magnetocrystalline anisotropy and orbital moments", "method": {"name": "r²SCAN with spin–orbit coupling, in the projected form, by second variation, summed by tetrahedra, without the spins' canting", "program": "dft", "known_error": "On 20 ferromagnetic metals in our tests, given their measured structures and orders, it had the measured easy direction for 16 and the anisotropy constant within a factor of two for 10, but another order can reverse its sign. r²SCAN has no unique form for spins that can tilt. On 60 random magnets with small cells, in the DFT code but with smearing, older PAW data and coarser k-meshes, the spin–orbit part in its multicollinear form, which we trust less, differed from the projected form's by a median of 21%, and had the other sign for 6."}, "notes": ["In the calculated order, spins are opposed in all of the Fe–V pairs at 2.63 Å and in none of the Fe–Fe pairs at 3.71 Å. The real crystal's pattern can be another.", "With so heavy an element, second variation can be a third off a self-consistent result.", "The anisotropy is for 0 K, and includes the dipolar energy. We haven't tested the orbital moments against measurements.", "The remaining notes are on the crystal's structure and ground state.", "r²SCAN puts the magnetic metals Cr, Fe and Co too low in energy beside many of their compounds, so one that has been made can seem unstable, most of all where that element is among its competing phases.", "r²SCAN can give a metal moments that are too large, or that the real one lacks, and can choose the wrong order."], "structure": {"cell": {"a": 3.707, "c": 3.738}, "sites": [["V", "1a", 0, 0, 0], ["Fe", "2e", 0, 0.5, 0.5], ["Ir", "1c", 0.5, 0.5, 0]], "relaxed_in": "r²SCAN", "starting_structure": "a calculated one from the Alexandria database"}, "values": {"anisotropy_constant_MJ_per_m3": -6.14, "anisotropy_energy_meV_per_magnetic_atom": -0.66, "easy_plane_at_right_angles_to": "c", "direction_is_clear_of_the_k_point_error": true, "field_that_turns_it_out_of_the_plane_T": 18, "spin_magnetisation_T": 0.85, "orbital_moments_μB": {"spins along c": {"V": -0.05, "Fe": 0.074, "Ir": 0.078}, "spins along a": {"V": -0.032, "Fe": 0.082, "Ir": 0.064}}}, "ground_state": {"method": "r²SCAN", "program": "dft", "energy_above_hull_meV_per_atom": 76, "magnetic_order": "ferrimagnetic"}, "notes_on_the_results": {"notes": ["Spin–orbit coupling is added to the collinear state by second variation. In r²SCAN the spin moments within atomic spheres are V −1.63, Fe 2.72, Ir 0.34 μB. The magnetic atoms are taken to be those of V and Fe.", "The spins lie in the plane at right angles to c. Along c they cost 0.66 meV per magnetic atom more, so K = −6.14 MJ/m³, to within about 0.26 from the k-points and how they are summed.", "In meV per magnetic atom, the energy along a less that along c is made of −0.61 from spin–orbit coupling in second variation with smearing, +0.00 from removing the smearing and −0.05 from the dipolar fields between the atoms (without a sample's shape). Half the change in each element's spin–orbit energy is V +0.03, Fe −0.15, Ir −0.43. That splits what two elements cause together equally between them, and would add up to the first part if second order were exact.", "Orbital moments are means over a site's atoms, projected on orthogonalised (Löwdin) atomic orbitals, in second variation, and positive where parallel to the atom's spin.", "As a magnet it has no easy axis, and so no magnetic hardness.", "The dipolar part is summed over the spin density of the run without spin–orbit coupling. It leaves out each atom's field on itself, taking an atom to be all the points that lie nearest to it.", "In its projected form, r²SCAN sees the spin density only along the direction that is being tested, so a tilt of the spins away from that direction has no exchange field. Symmetry lets the spins cant when they lie along some of these directions. The projected form leaves out the energy of that canting, which can exceed the whole anisotropy, and reverse its sign.", "The finest k-mesh has 5,488 points. The directions' energies are summed on it by tetrahedra, which have no smearing but converge more slowly with the k-mesh. The density, the spin and orbital moments and the elements' shares have a Gaussian smearing of 0.1 eV. The PAW data and the cutoff, of 627 eV, are the defaults of the DFT code."]}, "run_times": {"this_property": ["r²SCAN single point (4 atoms, 686 k-points, spin-polarised): 13 s on 4 vCPUs (Intel Xeon).", "NumPy and SciPy, dipolar sum over the spin density: 2 s on 4 vCPUs (Intel Xeon).", "r²SCAN single point with force-theorem magnetic anisotropy, continued from the converged state (4 atoms, 686 k-points, 5,488-point k-mesh for the non-self-consistent bands, spin-polarised): 94 s on 4 vCPUs (Intel Xeon).", "Together these used 7.3 vCPU-minutes."]}}